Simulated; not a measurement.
{"series": "Sb on Zn's site in ZnO, at each charge, as a scatterer of heat", "what_changes": "the charge", "about": "These values are gathered from the members' own records, and the series may have further members that aren't given here. A pair of members is compared in the methods that have both. The methods disagree on it if two put it in opposite orders, each by more than any stated margin, and it's otherwise too close to tell if one is within that margin. Signs are counted likewise. A percentage is null where the mean size is within the margin. Agreement between methods doesn't show that they're right.", "quantities": [{"quantity": "the thermal resistivity that 1e20 defects per cm³ add at 300 K, in m K/kW", "methods_and_checks": ["Each value is from VASP's force constants in that method, our T-matrix for one defect, and phono3py's Boltzmann equation, with our own sum over the three lowest branches. HSE06 and PBEsol take part of their force constants from r²SCAN, so the three aren't independent. Scattering by free carriers is left out, and for dopants that give them the measured added resistivity is typically four times r²SCAN's. For other impurities r²SCAN's is typically off by a factor of 1.6, either way. Both missed our pass mark of 1.5. Defects nearly always lower the conductivity, so the tally of signs says little here."], "members": [{"member": "a charge of +2", "r²SCAN": 32.3, "HSE06": 31.6, "PBEsol": 26.8}, {"member": "a charge of +1", "r²SCAN": 25.8, "HSE06": 26.4}], "agreement": {"all methods": {"on_each_member's_sign": {"agree": 2, "disagree": 0}, "on_each_pair's_order": {"agree": 1, "disagree": 0}}, "HSE06 against r²SCAN": {"on_each_member's_sign": {"agree": 2, "disagree": 0}, "on_each_pair's_order": {"agree": 1, "disagree": 0}, "mean_difference": -0.05, "mean_absolute_difference_as_percent_of_the_mean_size": 2.2, "mean_absolute_difference_in_changes_between_members_as_percent_of_their_mean_size": 20.0}}}, {"quantity": "the fall in the conductivity, as a mean over directions, at 300 K with 1e20 defects per cm³, in per cent", "methods_and_checks": ["Each value is from VASP's force constants in that method, our T-matrix for one defect, and phono3py's Boltzmann equation, with our own sum over the three lowest branches. HSE06 and PBEsol take part of their force constants from r²SCAN, so the three aren't independent. Scattering by free carriers is left out, and for dopants that give them the measured added resistivity is typically four times r²SCAN's. For other impurities r²SCAN's is typically off by a factor of 1.6, either way. Both missed our pass mark of 1.5. Defects nearly always lower the conductivity, so the tally of signs says little here."], "members": [{"member": "a charge of +2", "r²SCAN": 59.5, "HSE06": 62.0, "PBEsol": 54.1}, {"member": "a charge of +1", "r²SCAN": 54.0, "HSE06": 57.6}], "agreement": {"margin": 1.0, "all methods": {"on_each_member's_sign": {"agree": 2, "disagree": 0}, "on_each_pair's_order": {"agree": 1, "disagree": 0}}, "HSE06 against r²SCAN": {"on_each_member's_sign": {"agree": 2, "disagree": 0}, "on_each_pair's_order": {"agree": 1, "disagree": 0}, "mean_difference": 3.05, "mean_absolute_difference_as_percent_of_the_mean_size": 5.4, "mean_absolute_difference_in_changes_between_members_as_percent_of_their_mean_size": 20.0}}}, {"quantity": "the guest's mean stiffness against being moved alone, as a change in per cent from that of the atom that it replaces", "methods_and_checks": ["Each value is from VASP's force constants in that method, our T-matrix for one defect, and phono3py's Boltzmann equation, with our own sum over the three lowest branches. HSE06 and PBEsol take part of their force constants from r²SCAN, so the three aren't independent. Scattering by free carriers is left out, and for dopants that give them the measured added resistivity is typically four times r²SCAN's. For other impurities r²SCAN's is typically off by a factor of 1.6, either way. Both missed our pass mark of 1.5."], "members": [{"member": "a charge of +2", "r²SCAN": 115.0, "HSE06": 135.0, "PBEsol": 114.0}, {"member": "a charge of +1", "r²SCAN": 46.0, "HSE06": 55.0}], "agreement": {"margin": 2.0, "all methods": {"on_each_member's_sign": {"agree": 2, "disagree": 0}, "on_each_pair's_order": {"agree": 1, "disagree": 0}}, "HSE06 against r²SCAN": {"on_each_member's_sign": {"agree": 2, "disagree": 0}, "on_each_pair's_order": {"agree": 1, "disagree": 0}, "mean_difference": 14.5, "mean_absolute_difference_as_percent_of_the_mean_size": 18.0, "mean_absolute_difference_in_changes_between_members_as_percent_of_their_mean_size": 15.9}}}]}